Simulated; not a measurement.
{"formula": "Ag6Se2ClF", "space_group": "R3", "property": "spin–orbit splittings at the band edges", "method": {"name": "r²SCAN with spin–orbit coupling", "program": "dft", "known_error": "In our tests on 11 semiconductors with no atom heavier than tellurium, r²SCAN's split-off energies were typically 5% under the measured ones (in Carrier and Wei, arXiv:cond-mat/0403409), while its gaps are usually too narrow, and its spin splittings have had only one test against measurement (Sakano et al., arXiv:1205.3005)."}, "notes": ["The bands, and so the gap, were made self-consistent with spin–orbit coupling, with no atom moved.", "Coordinates of k are in the reciprocal axes of the conventional cell.", "The remaining notes are on the crystal's structure and ground state.", "r²SCAN puts Cu's and Ag's filled d levels too high, so such a compound's gap is typically 0.6 to 1.1 eV too narrow, and can close."], "caution": "Some of these results are doubtful; see the notes after them.", "structure": {"cell": {"a": 6.352, "c": 17.221}, "sites": [["Ag", "9b", 0, 0.56, 0], ["Ag", "9b", 0.0744, 0.2964, 0.5359], ["Se", "3a", 0, 0, 0.2247], ["Se", "3a", 0, 0, 0.7717], ["Cl", "3a", 0, 0, -0.0027], ["F", "3a", 0, 0, 0.4299]], "relaxed_in": "r²SCAN", "starting_structure": "a calculated one from the Alexandria database"}, "values": {"r²SCAN_gap_without_the_coupling_eV": 0.62, "r²SCAN_gap_with_the_coupling_eV": 0.6, "valence_top_at": "near k = (0.26, 0.18, 1.17)", "conduction_bottom_at": "Γ", "valence_spin_splitting_meV": 35, "conduction_spin_splitting_meV": 0, "conduction_spin_splitting_coefficient_α_eV_Å": 0.06}, "ground_state": {"method": "r²SCAN", "program": "dft", "energy_above_hull_meV_per_atom": 29, "magnetic_order": "none"}, "notes_on_the_results": {"notes": ["r²SCAN's gap with the coupling, 0.60 eV, is well under HSE06's with spin–orbit coupling, 1.01, which can make the spin splittings many times too large.", "Without the coupling, neither edge is a threefold level that lies clear of the other bands, so no split-off energy is given.", "Spins at the valence edge: the band's two branches lie 35 meV apart. The edge is a valley away from the k-points at which time reversal makes them meet, so it has no linear coefficient. Of such points the band comes nearest to the edge at the zone-boundary point k = (0.5, 0, 0.5), 35 meV lower, near which its branches part by 2αk, with α of 0.07 eV Å roughly along [1 −3 0], 0.06 roughly along [1 1 −3], and next to nothing at right angles to both.", "Spins at the conduction edge: the band's two branches lie within 1 meV of each other. Near Γ they part by 2αk, with a linear coefficient α of 0.06 eV Å across [0 0 1] and under 0.05 along it. The spins mix Rashba's pattern with a radial one. Their component along any one axis makes up at most 39% of their squared length, with each direction of k weighted by its splitting squared. Rashba's pattern makes up 78% of the spins' squared length, with the same weights.", "The remaining notes are on the crystal's structure and ground state.", "The crystal's relaxation moved far from the starting structure."]}, "run_times": {"this_property": ["r²SCAN+SOC single point with band energies (10 atoms, 98 k-points, with a search for the band edges over many further k-points): 63 s on 16 vCPUs (Intel Xeon)."]}}